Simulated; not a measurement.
{"formula": "KNiPO4·H2O", "space_group": "Pmn2_1", "property": "lattice thermal conductivity", "of": {"temperature_K": 300}, "method": {"name": "harmonic phonons by finite displacements in r²SCAN+U", "program": "Our DFT code for the forces and phonopy 4.13 for the interpolation, with our own scripts for the force constants and sums", "known_error": "In our tests of r²SCAN, 11 of 136 crystals with a measured structure had an imaginary mode, and in 7 crystals whose lowest mode was at 20i to 73i cm⁻¹, VASP's lay within 9 cm⁻¹ of it."}, "notes": ["Its magnetic state has less symmetry than its space group, as has any distortion that comes with it, which can split modes, and where it makes two kinds of one named point, the softer is listed.", "Wavevectors q are in the reciprocal axes of the conventional cell.", "The remaining notes are on the crystal's structure and ground state.", "In our tests on oxides of divalent Mn or Ni, the gap in r²SCAN with a U was mostly too narrow, by up to 1.8 eV.", "r²SCAN+U can choose the wrong magnetic order, or give one to a crystal that really has none."], "caution": "Some of these results are doubtful; see the notes after them.", "structure": {"cell": {"a": 5.544, "b": 8.208, "c": 4.723}, "sites": [["K", "2a", 0, 0.0459, 0], ["Ni", "2a", 0, 0.4837, 0.1341], ["H", "4b", 0.1403, 0.308, 0.5515], ["P", "2a", 0, 0.7104, 0.5596], ["O", "2a", 0, 0.2911, 0.4296], ["O", "2a", 0, 0.6814, 0.8792], ["O", "2a", 0, 0.8916, 0.4966], ["O", "4b", 0.2221, 0.6243, 0.4155]], "relaxed_in": "r²SCAN+U (U = 2.4 eV on Ni)", "starting_structure": "a calculated one from the Materials Project"}, "values": {"conductivity_W_per_m_K": null}, "ground_state": {"method": "r²SCAN+U", "program": "our DFT code", "energy_above_hull_meV_per_atom": 0, "magnetic_order": "antiferromagnetic"}, "notes_on_the_results": {"notes": ["No conductivity was calculated, since the Boltzmann equation needs every phonon to be real.", "There are imaginary modes at 2 of the 8 wavevectors that were calculated. The lowest calculated mode is 127i cm⁻¹ at q = (0, 1/2, 1/2). It has 45% of its kinetic energy on H and 43% on O. H moves furthest. So the crystal would distort at 0 K, unless zero-point motion prevents it. Heat can make such a structure stable, which harmonic phonons can't show."]}, "run_times": {"this_property": ["Our DFT code, r²SCAN+U single point, 271 runs (spin-polarised): from 16 s (40 atoms, 32 k-points) to 45 s (80 atoms, 16 k-points) on 16 vCPUs, summing to 2.3 h.", "Our DFT code, PBEsol+U single point (40 atoms, 24 k-points, spin-polarised): 31 s on 4 vCPUs (AMD EPYC).", "Our DFT code, PBEsol+U single point (40 atoms, 100 k-points, spin-polarised): 32 s on 16 vCPUs (AMD EPYC).", "Our DFT code, PBEsol+U relaxation (40 atoms, 24 k-points, spin-polarised, 7 steps): 25 s on 16 vCPUs (AMD EPYC).", "Our DFT code, PBEsol+U single point with band energies, 2 runs (40 atoms, 100 k-points, spin-polarised): 39 s (bands at 15 k-points) and 72 s (bands at 72 k-points) on 16 vCPUs (AMD EPYC).", "Our DFT code, PBEsol+U DFPT permittivity and Born charges with their ground state (40 atoms, 30 k-points, further k-points of its own for the field's response, spin-polarised): 68 s on 16 vCPUs (AMD EPYC).", "phonopy, phonon spectrum and thermal properties from given force constants (20 atoms): 10 s on 4 vCPUs (Intel Xeon).", "phonopy, phonon density of states from given force constants (20 atoms): 5 s on 4 vCPUs (Intel Xeon).", "Together these used 37 vCPU-hours."]}}